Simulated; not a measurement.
{"material": "amorphous Dy₀.₈Si₀.₂O₁.₆ on GaN", "family": "amorphous insulators on GaN and silicon carbide", "design": {"channel": "GaN", "host": "Dy", "guest": "Si", "share": 0.2, "nitrogen": 0}, "what": "one periodic stack of amorphous Dy₀.₈Si₀.₂O₁.₆ and GaN(0001), with two interfaces", "formula": "Dy32Ga120H18N120O73Si8", "method": "Quenched from the melt with the learned potential PET-MAD, and partly relaxed in r²SCAN (our DFT code) with the channel's inner planes held. The barriers use this stack's line-up, HSE06 edges for the channel, and dielectric-dependent PBE0 edges for the vibrating glass. The channel is two mirrored halves, whose backs are capped with hydrogen and face each other across a gap.", "check_against_measurements": {"summary": "Barriers for holes were compared with 18 photoemission values from three groups, mostly of simple oxides on GaN. A change of insulator within one group's values was 0.63 eV off, against 1.03 eV for predicting no change, but among the metal oxides alone it was hardly better than predicting no change. Barriers for electrons failed the same check (1.6 eV off, no better than no change), and oxynitrides, the interface's own dipole and the other properties are unchecked.", "properties": {"barrier for holes": {"bar": "missed, with an error in a change of 0.63 eV, where 0.5 was allowed and predicting no change gives 1.03", "least_change_taken_as_resolved": "0.65 eV"}}, "failed": {"barrier for electrons": "an error in a change of 1.63 eV, against a bar of 0.50 and 1.60 for predicting no change"}}, "known_limit": "Against 12 measured cases on GaN and SiC, ten of this method's conduction edges were within about 0.8 eV, as often high as low. MgO's was about 3 eV too low, and that of an oxide of Al and Ti 1.5 eV too high. So a change in the barrier for electrons between insulators was no better than predicting none. Where our DFT code holds a lanthanide's 4f shell in the core, it uses pslibrary's PAW files with an added f projector. That projector was set by agreement with VASP, so a repeat in VASP isn't wholly independent.", "caveats": ["The learned potential treated Dy as Y. DFT has Dy with its 4f shell in the core, so the edges leave out any 4f levels.", "By our own rule, a cell is partly crystallised if its cations' strongest Bragg peak is over half a perfect crystal's. Glassy ones have 0.15 to 0.4 of it, and some lie between.", "The hybrid's gaps of these glasses can miss those of real films by about 2 eV either way. Silica's is 9.9 eV against a measured 8.9 (Afanas'ev and Stesmans, 2000), and MgO's barriers on GaN are 2.3 eV for holes and 0.1 for electrons, against a measured 1.2 and 2.8 (Supardan and colleagues, 2019)."], "quench_ps": 13.8, "partly_crystallised": false, "strongest_bragg_peak_of_the_cations": 0.372, "barriers_ev": {"electrons": 1.343, "holes": 1.623}, "r2scan_gap_at_one_k_point_ev": 2.154, "largest_force_left_ev_angstrom": 0.046, "structure_from_learned_potential": {"lattice_angstrom": [[9.567, 5.524, 0.0], [-9.567, 5.524, 0.0], [0.0, 0.0, 45.712]], "sites_fractional": [["Ga", 0.0019, 0.4966, 0.615], ["Ga", 0.1688, 0.8275, 0.6153], ["Ga", 0.0056, 0.0025, 0.6128], ["Ga", 0.1725, 0.3334, 0.6134], ["Ga", 0.3343, 0.6632, 0.6127], ["Ga", 0.3335, 0.1612, 0.6146], ["Ga", 0.5048, 0.4972, 0.614], ["Ga", 0.6681, 0.8296, 0.6109], ["Ga", 0.5012, 0.9967, 0.6177], ["Ga", 0.6737, 0.3294, 0.6132], ["Ga", 0.8344, 0.6657, 0.6142], ["Ga", 0.8369, 0.1662, 0.6095], ["N", 0.1653, 0.6611, 0.5999], ["N", 0.3346, 0.9958, 0.6011], ["N", 0.1715, 0.1661, 0.599], ["N", 0.3384, 0.4975, 0.5994], ["N", 0.5006, 0.8335, 0.5999], ["N", 0.5031, 0.3269, 0.6012], ["N", 0.6693, 0.6632, 0.5986], ["N", 0.8381, 0.999, 0.599], ["N", 0.6655, 0.1607, 0.5994], ["N", 0.8376, 0.4993, 0.6], ["N", 0.0033, 0.8337, 0.6006], ["N", 0.0063, 0.3349, 0.5992], ["Ga", 0.166, 0.6658, 0.5572], ["Ga", 0.3337, 0.9992, 0.558], ["Ga", 0.1676, 0.1667, 0.5567], ["Ga", 0.3343, 0.4997, 0.557], ["Ga", 0.4995, 0.8342, 0.5573], ["Ga", 0.5001, 0.3323, 0.5576], ["Ga", 0.667, 0.6656, 0.5565], ["Ga", 0.8343, 0.9995, 0.5562], ["Ga", 0.6649, 0.1652, 0.5569], ["Ga", 0.8344, 0.5002, 0.5572], ["Ga", 0.0007, 0.8332, 0.5575], ["Ga", 0.002, 0.335, 0.5566], ["N", 0.0, 0.5, 0.543], ["N", 0.1667, 0.8333, 0.543], ["N", 0.0, 0.0, 0.543], ["N", 0.1667, 0.3333, 0.543], ["N", 0.3333, 0.6667, 0.543], ["N", 0.3333, 0.1667, 0.543], ["N", 0.5, 0.5, 0.543], ["N", 0.6667, 0.8333, 0.543], ["N", 0.5, 0.0, 0.543], ["N", 0.6667, 0.3333, 0.543], ["N", 0.8333, 0.6667, 0.543], ["N", 0.8333, 0.1667, 0.543], ["Ga", 0.0, 0.5, 0.5002], ["Ga", 0.1667, 0.8333, 0.5002], ["Ga", 0.0, 0.0, 0.5002], ["Ga", 0.1667, 0.3333, 0.5002], ["Ga", 0.3333, 0.6667, 0.5002], ["Ga", 0.3333, 0.1667, 0.5002], ["Ga", 0.5, 0.5, 0.5002], ["Ga", 0.6667, 0.8333, 0.5002], ["Ga", 0.5, 0.0, 0.5002], ["Ga", 0.6667, 0.3333, 0.5002], ["Ga", 0.8333, 0.6667, 0.5002], ["Ga", 0.8333, 0.1667, 0.5002], ["N", 0.1667, 0.6667, 0.4862], ["N", 0.3333, 1.0, 0.4862], ["N", 0.1667, 0.1667, 0.4862], ["N", 0.3333, 0.5, 0.4862], ["N", 0.5, 0.8333, 0.4862], ["N", 0.5, 0.3333, 0.4862], ["N", 0.6667, 0.6667, 0.4862], ["N", 0.8333, 1.0, 0.4862], ["N", 0.6667, 0.1667, 0.4862], ["N", 0.8333, 0.5, 0.4862], ["N", 0.0, 0.8333, 0.4862], ["N", 1.0, 0.3333, 0.4862], ["Ga", 0.1667, 0.6667, 0.4433], ["Ga", 0.3333, 1.0, 0.4433], ["Ga", 0.1667, 0.1667, 0.4433], ["Ga", 0.3333, 0.5, 0.4433], ["Ga", 0.5, 0.8333, 0.4433], ["Ga", 0.5, 0.3333, 0.4433], ["Ga", 0.6667, 0.6667, 0.4433], ["Ga", 0.8333, 1.0, 0.4433], ["Ga", 0.6667, 0.1667, 0.4433], ["Ga", 0.8333, 0.5, 0.4433], ["Ga", 0.0, 0.8333, 0.4433], ["Ga", 1.0, 0.3333, 0.4433], ["N", 0.0, 0.5, 0.4293], ["N", 0.1667, 0.8333, 0.4293], ["N", 0.0, 0.0, 0.4293], ["N", 0.1667, 0.3333, 0.4293], ["N", 0.3333, 0.6667, 0.4293], ["N", 0.3333, 0.1667, 0.4293], ["N", 0.5, 0.5, 0.4293], ["N", 0.6667, 0.8333, 0.4293], ["N", 0.5, 0.0, 0.4293], ["N", 0.6667, 0.3333, 0.4293], ["N", 0.8333, 0.6667, 0.4293], ["N", 0.8333, 0.1667, 0.4293], ["Ga", 0.0, 0.5, 0.3865], ["Ga", 0.1667, 0.8333, 0.3865], ["Ga", 0.0, 0.0, 0.3865], ["Ga", 0.1667, 0.3333, 0.3865], ["Ga", 0.3333, 0.6667, 0.3865], ["Ga", 0.3333, 0.1667, 0.3865], ["Ga", 0.5, 0.5, 0.3865], ["Ga", 0.6667, 0.8333, 0.3865], ["Ga", 0.5, 0.0, 0.3865], ["Ga", 0.6667, 0.3333, 0.3865], ["Ga", 0.8333, 0.6667, 0.3865], ["Ga", 0.8333, 0.1667, 0.3865], ["N", 0.1667, 0.6667, 0.3725], ["N", 0.3333, 1.0, 0.3725], ["N", 0.1667, 0.1667, 0.3725], ["N", 0.3333, 0.5, 0.3725], ["N", 0.5, 0.8333, 0.3725], ["N", 0.5, 0.3333, 0.3725], ["N", 0.6667, 0.6667, 0.3725], ["N", 0.8333, 1.0, 0.3725], ["N", 0.6667, 0.1667, 0.3725], ["N", 0.8333, 0.5, 0.3725], ["N", 0.0, 0.8333, 0.3725], ["N", 1.0, 0.3333, 0.3725], ["H", 0.3333, 1.0, 0.3502], ["H", 0.1667, 0.1667, 0.3502], ["H", 0.3333, 0.5, 0.3502], ["H", 0.5, 0.8333, 0.3502], ["H", 0.6667, 0.6667, 0.3502], ["H", 0.6667, 0.1667, 0.3502], ["H", 0.8333, 0.5, 0.3502], ["H", 0.0, 0.8333, 0.3502], ["H", 1.0, 0.3333, 0.3502], ["Ga", 0.9981, 0.5038, 0.9973], ["Ga", 0.1685, 0.8418, 0.998], ["Ga", 0.9963, 1.0, 0.0012], ["Ga", 0.168, 0.3339, 0.997], ["Ga", 0.3266, 0.6673, 0.9993], ["Ga", 0.3326, 0.1712, 0.9994], ["Ga", 0.4965, 0.5005, 0.0008], ["Ga", 0.6655, 0.8333, 0.0017], ["Ga", 0.5023, 0.0002, 0.0019], ["Ga", 0.6588, 0.3328, 0.9973], ["Ga", 0.834, 0.6645, 0.0025], ["Ga", 0.8371, 0.1753, 0.0001], ["N", 0.1619, 0.6709, 0.0127], ["N", 0.3353, 0.0048, 0.0136], ["N", 0.1646, 0.1679, 0.0135], ["N", 0.3286, 0.5012, 0.0135], ["N", 0.4965, 0.8298, 0.0145], ["N", 0.4977, 0.3349, 0.0142], ["N", 0.666, 0.6666, 0.0146], ["N", 0.8306, 0.0037, 0.0143], ["N", 0.6676, 0.1718, 0.0136], ["N", 0.8296, 0.4937, 0.0135], ["N", 0.0012, 0.8355, 0.0144], ["N", 0.0053, 0.341, 0.0128], ["Ga", 0.1655, 0.6671, 0.0559], ["Ga", 0.3331, 0.0006, 0.0564], ["Ga", 0.167, 0.1677, 0.0564], ["Ga", 0.332, 0.4998, 0.0562], ["Ga", 0.4991, 0.8323, 0.057], ["Ga", 0.5003, 0.3332, 0.0566], ["Ga", 0.6663, 0.6663, 0.0572], ["Ga", 0.8332, 0.0009, 0.0569], ["Ga", 0.6674, 0.1684, 0.0564], ["Ga", 0.833, 0.4977, 0.0563], ["Ga", 0.0012, 0.8339, 0.0569], ["Ga", 0.0018, 0.3352, 0.0559], ["N", 0.0, 0.5, 0.0708], ["N", 0.1667, 0.8333, 0.0708], ["N", 0.0, 0.0, 0.0708], ["N", 0.1667, 0.3333, 0.0708], ["N", 0.3333, 0.6667, 0.0708], ["N", 0.3333, 0.1667, 0.0708], ["N", 0.5, 0.5, 0.0708], ["N", 0.6667, 0.8333, 0.0708], ["N", 0.5, 0.0, 0.0708], ["N", 0.6667, 0.3333, 0.0708], ["N", 0.8333, 0.6667, 0.0708], ["N", 0.8333, 0.1667, 0.0708], ["Ga", 0.0, 0.5, 0.1136], ["Ga", 0.1667, 0.8333, 0.1136], ["Ga", 0.0, 0.0, 0.1136], ["Ga", 0.1667, 0.3333, 0.1136], ["Ga", 0.3333, 0.6667, 0.1136], ["Ga", 0.3333, 0.1667, 0.1136], ["Ga", 0.5, 0.5, 0.1136], ["Ga", 0.6667, 0.8333, 0.1136], ["Ga", 0.5, 0.0, 0.1136], ["Ga", 0.6667, 0.3333, 0.1136], ["Ga", 0.8333, 0.6667, 0.1136], ["Ga", 0.8333, 0.1667, 0.1136], ["N", 0.1667, 0.6667, 0.1276], ["N", 0.3333, 1.0, 0.1276], ["N", 0.1667, 0.1667, 0.1276], ["N", 0.3333, 0.5, 0.1276], ["N", 0.5, 0.8333, 0.1276], ["N", 0.5, 0.3333, 0.1276], ["N", 0.6667, 0.6667, 0.1276], ["N", 0.8333, 1.0, 0.1276], ["N", 0.6667, 0.1667, 0.1276], ["N", 0.8333, 0.5, 0.1276], ["N", 0.0, 0.8333, 0.1276], ["N", 1.0, 0.3333, 0.1276], ["Ga", 0.1667, 0.6667, 0.1704], ["Ga", 0.3333, 1.0, 0.1704], ["Ga", 0.1667, 0.1667, 0.1704], ["Ga", 0.3333, 0.5, 0.1704], ["Ga", 0.5, 0.8333, 0.1704], ["Ga", 0.5, 0.3333, 0.1704], ["Ga", 0.6667, 0.6667, 0.1704], ["Ga", 0.8333, 1.0, 0.1704], ["Ga", 0.6667, 0.1667, 0.1704], ["Ga", 0.8333, 0.5, 0.1704], ["Ga", 0.0, 0.8333, 0.1704], ["Ga", 1.0, 0.3333, 0.1704], ["N", 0.0, 0.5, 0.1845], ["N", 0.1667, 0.8333, 0.1845], ["N", 0.0, 0.0, 0.1845], ["N", 0.1667, 0.3333, 0.1845], ["N", 0.3333, 0.6667, 0.1845], ["N", 0.3333, 0.1667, 0.1845], ["N", 0.5, 0.5, 0.1845], ["N", 0.6667, 0.8333, 0.1845], ["N", 0.5, 0.0, 0.1845], ["N", 0.6667, 0.3333, 0.1845], ["N", 0.8333, 0.6667, 0.1845], ["N", 0.8333, 0.1667, 0.1845], ["Ga", 0.0, 0.5, 0.2273], ["Ga", 0.1667, 0.8333, 0.2273], ["Ga", 0.0, 0.0, 0.2273], ["Ga", 0.1667, 0.3333, 0.2273], ["Ga", 0.3333, 0.6667, 0.2273], ["Ga", 0.3333, 0.1667, 0.2273], ["Ga", 0.5, 0.5, 0.2273], ["Ga", 0.6667, 0.8333, 0.2273], ["Ga", 0.5, 0.0, 0.2273], ["Ga", 0.6667, 0.3333, 0.2273], ["Ga", 0.8333, 0.6667, 0.2273], ["Ga", 0.8333, 0.1667, 0.2273], ["N", 0.1667, 0.6667, 0.2413], ["N", 0.3333, 1.0, 0.2413], ["N", 0.1667, 0.1667, 0.2413], ["N", 0.3333, 0.5, 0.2413], ["N", 0.5, 0.8333, 0.2413], ["N", 0.5, 0.3333, 0.2413], ["N", 0.6667, 0.6667, 0.2413], ["N", 0.8333, 1.0, 0.2413], ["N", 0.6667, 0.1667, 0.2413], ["N", 0.8333, 0.5, 0.2413], ["N", 0.0, 0.8333, 0.2413], ["N", 1.0, 0.3333, 0.2413], ["H", 0.3333, 1.0, 0.2636], ["H", 0.1667, 0.1667, 0.2636], ["H", 0.3333, 0.5, 0.2636], ["H", 0.5, 0.8333, 0.2636], ["H", 0.6667, 0.6667, 0.2636], ["H", 0.6667, 0.1667, 0.2636], ["H", 0.8333, 0.5, 0.2636], ["H", 0.0, 0.8333, 0.2636], ["H", 1.0, 0.3333, 0.2636], ["O", 0.5482, 0.3509, 0.7638], ["Si", 0.6875, 0.2546, 0.888], ["O", 0.6377, 0.8512, 0.7078], ["O", 0.9765, 0.6878, 0.9066], ["O", 0.6253, 0.3568, 0.8946], ["O", 0.0931, 0.3274, 0.7595], ["Dy", 0.4174, 0.6223, 0.8052], ["O", 0.1001, 0.0646, 0.7759], ["O", 0.9502, 0.5612, 0.8259], ["O", 0.5384, 0.6619, 0.7618], ["O", 0.476, 0.4982, 0.9611], ["O", 0.6812, 0.2021, 0.8547], ["Dy", 0.8311, 0.7994, 0.9373], ["O", 0.0238, 0.0309, 0.6552], ["O", 0.9142, 0.9363, 0.7083], ["Dy", 0.4945, 0.825, 0.7412], ["Dy", 0.6718, 0.2472, 0.7396], ["O", 0.7967, 0.9705, 0.7594], ["Dy", 0.0171, 0.3484, 0.9295], ["Dy", 0.007, 0.1143, 0.7398], ["O", 0.557, 0.2742, 0.7048], ["O", 0.2983, 0.1446, 0.6565], ["O", 0.4051, 0.5254, 0.8893], ["Dy", 0.8056, 0.4936, 0.9301], ["O", 0.9804, 0.9842, 0.9609], ["Dy", 0.5017, 0.6668, 0.6775], ["O", 0.1808, 0.3107, 0.6531], ["Si", 0.549, 0.2974, 0.7972], ["Dy", 0.6789, 0.4871, 0.682], ["O", 0.6591, 0.6134, 0.915], ["O", 0.3999, 0.186, 0.8114], ["O", 0.8231, 0.6975, 0.8632], ["O", 0.6646, 0.4192, 0.8169], ["Dy", 0.1521, 0.2675, 0.8094], ["O", 0.6764, 0.8333, 0.6506], ["Dy", 0.2828, 0.0676, 0.8578], ["O", 0.9973, 0.5124, 0.9551], ["O", 0.3254, 0.8782, 0.9006], ["Dy", 0.1657, 0.7099, 0.8302], ["O", 0.7081, 0.9289, 0.8535], ["O", 0.7209, 0.3363, 0.6536], ["O", 0.175, 0.1827, 0.7035], ["Dy", 0.0464, 0.7047, 0.7464], ["O", 0.4866, 0.0266, 0.7385], ["Dy", 0.4792, 0.3665, 0.9268], ["O", 0.1588, 0.8022, 0.655], ["Dy", 0.3892, 0.0385, 0.9348], ["O", 0.3543, 0.6633, 0.7118], ["Si", 0.2828, 0.5394, 0.8715], ["Si", 0.8452, 0.3119, 0.6674], ["Dy", 0.5073, 0.9289, 0.8706], ["O", 0.1616, 0.3135, 0.956], ["O", 0.1663, 0.5874, 0.7831], ["O", 0.8934, 0.3904, 0.77], ["Dy", 0.8277, 0.3294, 0.8186], ["O", 0.8463, 0.6552, 0.963], ["O", 0.591, 0.8354, 0.9044], ["Dy", 0.7939, 0.9993, 0.6788], ["O", 0.1748, 0.5371, 0.8961], ["O", 0.3645, 0.9365, 0.8361], ["Dy", 0.6937, 0.0224, 0.9371], ["O", 0.6326, 0.3379, 0.9566], ["O", 0.8518, 0.1953, 0.9599], ["O", 0.5231, 0.9971, 0.962], ["O", 0.4989, 0.8584, 0.7917], ["O", 0.6227, 0.6846, 0.8225], ["Dy", 0.7353, 0.9355, 0.8053], ["Dy", 0.477, 0.6604, 0.936], ["O", 0.9131, 0.1753, 0.8197], ["Si", 0.0596, 0.4555, 0.7607], ["O", 0.8399, 0.6647, 0.6541], ["O", 0.8463, 0.1826, 0.65], ["O", 0.9873, 0.1681, 0.9043], ["O", 0.8739, 0.6563, 0.7148], ["O", 0.5822, 0.57, 0.7112], ["Dy", 0.9371, 0.0671, 0.8629], ["O", 0.1437, 0.1353, 0.8445], ["Dy", 0.1725, 0.7051, 0.9287], ["O", 0.1018, 0.8366, 0.8577], ["Dy", 0.1807, 0.6419, 0.6849], ["O", 0.9893, 0.46, 0.6579], ["O", 0.3176, 0.1581, 0.9019], ["Dy", 0.6256, 0.7002, 0.8724], ["O", 0.9107, 0.7718, 0.7714], ["Si", 0.1729, 0.1757, 0.6682], ["O", 0.6212, 0.1955, 0.7902], ["O", 0.1978, 0.8715, 0.9577], ["Dy", 0.8021, 0.6425, 0.8177], ["Dy", 0.4294, 0.4459, 0.7453], ["O", 0.3461, 0.4176, 0.7887], ["O", 0.3241, 0.6465, 0.6522], ["Dy", 0.0021, 0.8244, 0.6812], ["Dy", 0.1331, 0.1268, 0.9319], ["O", 0.1792, 0.8353, 0.7122], ["O", 0.9696, 0.9164, 0.8956], ["O", 0.2142, 0.4437, 0.8422], ["O", 0.8188, 0.2552, 0.701], ["Si", 0.9717, 0.7825, 0.8802], ["O", 0.5285, 0.5035, 0.6535], ["O", 0.8427, 0.3386, 0.9024], ["O", 0.668, 0.829, 0.9603], ["O", 0.5935, 0.1038, 0.9053], ["Dy", 0.4082, 0.9985, 0.791], ["Dy", 0.401, 0.0592, 0.691], ["O", 0.0712, 0.5327, 0.7292], ["O", 0.3681, 0.6943, 0.8534], ["O", 0.4983, 0.0104, 0.6577], ["O", 0.3313, 0.181, 0.9586], ["Si", 0.0291, 0.9105, 0.7908], ["Dy", 0.7512, 0.7602, 0.7355], ["O", 0.3121, 0.6688, 0.9585], ["O", 0.1523, 0.8638, 0.7925], ["O", 0.9247, 0.8972, 0.8172]]}, "structure_after_r2scan": {"lattice_angstrom": [[9.567, 5.524, 0.0], [-9.567, 5.524, 0.0], [0.0, 0.0, 45.712]], "sites_fractional": [["Ga", 0.0001, 0.4952, 0.6149], ["Ga", 0.1658, 0.8287, 0.6179], ["Ga", 0.0061, 0.0036, 0.6116], ["Ga", 0.1724, 0.3324, 0.6144], ["Ga", 0.3326, 0.6648, 0.6135], ["Ga", 0.3349, 0.1626, 0.6142], ["Ga", 0.5032, 0.4967, 0.6139], ["Ga", 0.6664, 0.8289, 0.6128], ["Ga", 0.5027, 0.9972, 0.6183], ["Ga", 0.6726, 0.3294, 0.6129], ["Ga", 0.8317, 0.6634, 0.6132], ["Ga", 0.8371, 0.1651, 0.6101], ["N", 0.1633, 0.6634, 0.601], ["N", 0.3344, 0.9944, 0.6023], ["N", 0.1732, 0.1682, 0.5986], ["N", 0.3366, 0.4987, 0.6], ["N", 0.4998, 0.8334, 0.6004], ["N", 0.5035, 0.3282, 0.6007], ["N", 0.667, 0.6636, 0.5988], ["N", 0.8357, 0.9972, 0.5992], ["N", 0.6656, 0.1605, 0.5996], ["N", 0.837, 0.4982, 0.5997], ["N", 0.0023, 0.8325, 0.6008], ["N", 0.0065, 0.3342, 0.5997], ["Ga", 0.1658, 0.6666, 0.5578], ["Ga", 0.3336, 0.9985, 0.5585], ["Ga", 0.1681, 0.1676, 0.5565], ["Ga", 0.3338, 0.4999, 0.5573], ["Ga", 0.4997, 0.8343, 0.5576], ["Ga", 0.5002, 0.3326, 0.5574], ["Ga", 0.6666, 0.6662, 0.5567], ["Ga", 0.8334, 0.9989, 0.5565], ["Ga", 0.6648, 0.1649, 0.557], ["Ga", 0.8343, 0.5001, 0.557], ["Ga", 0.001, 0.8329, 0.5576], ["Ga", 0.0021, 0.3348, 0.5569], ["N", 0.0, 0.5, 0.543], ["N", 0.1667, 0.8333, 0.543], ["N", 0.0, 0.0, 0.543], ["N", 0.1667, 0.3333, 0.543], ["N", 0.3333, 0.6667, 0.543], ["N", 0.3333, 0.1667, 0.543], ["N", 0.5, 0.5, 0.543], ["N", 0.6667, 0.8333, 0.543], ["N", 0.5, 0.0, 0.543], ["N", 0.6667, 0.3333, 0.543], ["N", 0.8333, 0.6667, 0.543], ["N", 0.8333, 0.1667, 0.543], ["Ga", 0.0, 0.5, 0.5002], ["Ga", 0.1667, 0.8333, 0.5002], ["Ga", 0.0, 0.0, 0.5002], ["Ga", 0.1667, 0.3333, 0.5002], ["Ga", 0.3333, 0.6667, 0.5002], ["Ga", 0.3333, 0.1667, 0.5002], ["Ga", 0.5, 0.5, 0.5002], ["Ga", 0.6667, 0.8333, 0.5002], ["Ga", 0.5, 0.0, 0.5002], ["Ga", 0.6667, 0.3333, 0.5002], ["Ga", 0.8333, 0.6667, 0.5002], ["Ga", 0.8333, 0.1667, 0.5002], ["N", 0.1667, 0.6667, 0.4862], ["N", 0.3333, 1.0, 0.4862], ["N", 0.1667, 0.1667, 0.4862], ["N", 0.3333, 0.5, 0.4862], ["N", 0.5, 0.8333, 0.4862], ["N", 0.5, 0.3333, 0.4862], ["N", 0.6667, 0.6667, 0.4862], ["N", 0.8333, 1.0, 0.4862], ["N", 0.6667, 0.1667, 0.4862], ["N", 0.8333, 0.5, 0.4862], ["N", 0.0, 0.8333, 0.4862], ["N", 1.0, 0.3333, 0.4862], ["Ga", 0.1667, 0.6667, 0.4433], ["Ga", 0.3333, 1.0, 0.4433], ["Ga", 0.1667, 0.1667, 0.4433], ["Ga", 0.3333, 0.5, 0.4433], ["Ga", 0.5, 0.8333, 0.4433], ["Ga", 0.5, 0.3333, 0.4433], ["Ga", 0.6667, 0.6667, 0.4433], ["Ga", 0.8333, 1.0, 0.4433], ["Ga", 0.6667, 0.1667, 0.4433], ["Ga", 0.8333, 0.5, 0.4433], ["Ga", 0.0, 0.8333, 0.4433], ["Ga", 1.0, 0.3333, 0.4433], ["N", 0.0, 0.5, 0.4293], ["N", 0.1667, 0.8333, 0.4293], ["N", 0.0, 0.0, 0.4293], ["N", 0.1667, 0.3333, 0.4293], ["N", 0.3333, 0.6667, 0.4293], ["N", 0.3333, 0.1667, 0.4293], ["N", 0.5, 0.5, 0.4293], ["N", 0.6667, 0.8333, 0.4293], ["N", 0.5, 0.0, 0.4293], ["N", 0.6667, 0.3333, 0.4293], ["N", 0.8333, 0.6667, 0.4293], ["N", 0.8333, 0.1667, 0.4293], ["Ga", 0.0, 0.5, 0.3865], ["Ga", 0.1667, 0.8333, 0.3865], ["Ga", 0.0, 0.0, 0.3865], ["Ga", 0.1667, 0.3333, 0.3865], ["Ga", 0.3333, 0.6667, 0.3865], ["Ga", 0.3333, 0.1667, 0.3865], ["Ga", 0.5, 0.5, 0.3865], ["Ga", 0.6667, 0.8333, 0.3865], ["Ga", 0.5, 0.0, 0.3865], ["Ga", 0.6667, 0.3333, 0.3865], ["Ga", 0.8333, 0.6667, 0.3865], ["Ga", 0.8333, 0.1667, 0.3865], ["N", 0.1667, 0.6667, 0.3725], ["N", 0.3333, 1.0, 0.3725], ["N", 0.1667, 0.1667, 0.3725], ["N", 0.3333, 0.5, 0.3725], ["N", 0.5, 0.8333, 0.3725], ["N", 0.5, 0.3333, 0.3725], ["N", 0.6667, 0.6667, 0.3725], ["N", 0.8333, 1.0, 0.3725], ["N", 0.6667, 0.1667, 0.3725], ["N", 0.8333, 0.5, 0.3725], ["N", 0.0, 0.8333, 0.3725], ["N", 1.0, 0.3333, 0.3725], ["H", 0.3333, 1.0, 0.3502], ["H", 0.1667, 0.1667, 0.3502], ["H", 0.3333, 0.5, 0.3502], ["H", 0.5, 0.8333, 0.3502], ["H", 0.6667, 0.6667, 0.3502], ["H", 0.6667, 0.1667, 0.3502], ["H", 0.8333, 0.5, 0.3502], ["H", 0.0, 0.8333, 0.3502], ["H", 1.0, 0.3333, 0.3502], ["Ga", 0.9965, 0.5037, 0.9975], ["Ga", 0.1681, 0.8414, 0.9983], ["Ga", 0.9962, 0.0, 0.0012], ["Ga", 0.1671, 0.3339, 0.997], ["Ga", 0.3257, 0.667, 0.9991], ["Ga", 0.3314, 0.1711, 0.9995], ["Ga", 0.4959, 0.5023, 0.0007], ["Ga", 0.6647, 0.8345, 0.0011], ["Ga", 0.5026, 0.0016, 0.0014], ["Ga", 0.6587, 0.3343, 0.9978], ["Ga", 0.8336, 0.6658, 0.0022], ["Ga", 0.8359, 0.1753, 0.0004], ["N", 0.1612, 0.6706, 0.0128], ["N", 0.3353, 0.0053, 0.0136], ["N", 0.1639, 0.1684, 0.0136], ["N", 0.3275, 0.5011, 0.0136], ["N", 0.4959, 0.8307, 0.0141], ["N", 0.4966, 0.336, 0.0141], ["N", 0.6657, 0.6682, 0.0143], ["N", 0.8303, 0.0038, 0.0142], ["N", 0.667, 0.1727, 0.0138], ["N", 0.8291, 0.4954, 0.0136], ["N", 0.0011, 0.8356, 0.0145], ["N", 0.005, 0.3415, 0.0128], ["Ga", 0.1654, 0.667, 0.0559], ["Ga", 0.3333, 0.0007, 0.0564], ["Ga", 0.1668, 0.1678, 0.0564], ["Ga", 0.3317, 0.4997, 0.0562], ["Ga", 0.499, 0.8324, 0.0568], ["Ga", 0.5, 0.3335, 0.0566], ["Ga", 0.6663, 0.6666, 0.057], ["Ga", 0.8329, 0.0007, 0.0568], ["Ga", 0.667, 0.1683, 0.0565], ["Ga", 0.8328, 0.4981, 0.0563], ["Ga", 0.001, 0.8338, 0.0569], ["Ga", 0.0019, 0.3354, 0.0559], ["N", 0.0, 0.5, 0.0708], ["N", 0.1667, 0.8333, 0.0708], ["N", 0.0, 0.0, 0.0708], ["N", 0.1667, 0.3333, 0.0708], ["N", 0.3333, 0.6667, 0.0708], ["N", 0.3333, 0.1667, 0.0708], ["N", 0.5, 0.5, 0.0708], ["N", 0.6667, 0.8333, 0.0708], ["N", 0.5, 0.0, 0.0708], ["N", 0.6667, 0.3333, 0.0708], ["N", 0.8333, 0.6667, 0.0708], ["N", 0.8333, 0.1667, 0.0708], ["Ga", 0.0, 0.5, 0.1136], ["Ga", 0.1667, 0.8333, 0.1136], ["Ga", 0.0, 0.0, 0.1136], ["Ga", 0.1667, 0.3333, 0.1136], ["Ga", 0.3333, 0.6667, 0.1136], ["Ga", 0.3333, 0.1667, 0.1136], ["Ga", 0.5, 0.5, 0.1136], ["Ga", 0.6667, 0.8333, 0.1136], ["Ga", 0.5, 0.0, 0.1136], ["Ga", 0.6667, 0.3333, 0.1136], ["Ga", 0.8333, 0.6667, 0.1136], ["Ga", 0.8333, 0.1667, 0.1136], ["N", 0.1667, 0.6667, 0.1276], ["N", 0.3333, 1.0, 0.1276], ["N", 0.1667, 0.1667, 0.1276], ["N", 0.3333, 0.5, 0.1276], ["N", 0.5, 0.8333, 0.1276], ["N", 0.5, 0.3333, 0.1276], ["N", 0.6667, 0.6667, 0.1276], ["N", 0.8333, 1.0, 0.1276], ["N", 0.6667, 0.1667, 0.1276], ["N", 0.8333, 0.5, 0.1276], ["N", 0.0, 0.8333, 0.1276], ["N", 1.0, 0.3333, 0.1276], ["Ga", 0.1667, 0.6667, 0.1704], ["Ga", 0.3333, 1.0, 0.1704], ["Ga", 0.1667, 0.1667, 0.1704], ["Ga", 0.3333, 0.5, 0.1704], ["Ga", 0.5, 0.8333, 0.1704], ["Ga", 0.5, 0.3333, 0.1704], ["Ga", 0.6667, 0.6667, 0.1704], ["Ga", 0.8333, 1.0, 0.1704], ["Ga", 0.6667, 0.1667, 0.1704], ["Ga", 0.8333, 0.5, 0.1704], ["Ga", 0.0, 0.8333, 0.1704], ["Ga", 1.0, 0.3333, 0.1704], ["N", 0.0, 0.5, 0.1845], ["N", 0.1667, 0.8333, 0.1845], ["N", 0.0, 0.0, 0.1845], ["N", 0.1667, 0.3333, 0.1845], ["N", 0.3333, 0.6667, 0.1845], ["N", 0.3333, 0.1667, 0.1845], ["N", 0.5, 0.5, 0.1845], ["N", 0.6667, 0.8333, 0.1845], ["N", 0.5, 0.0, 0.1845], ["N", 0.6667, 0.3333, 0.1845], ["N", 0.8333, 0.6667, 0.1845], ["N", 0.8333, 0.1667, 0.1845], ["Ga", 0.0, 0.5, 0.2273], ["Ga", 0.1667, 0.8333, 0.2273], ["Ga", 0.0, 0.0, 0.2273], ["Ga", 0.1667, 0.3333, 0.2273], ["Ga", 0.3333, 0.6667, 0.2273], ["Ga", 0.3333, 0.1667, 0.2273], ["Ga", 0.5, 0.5, 0.2273], ["Ga", 0.6667, 0.8333, 0.2273], ["Ga", 0.5, 0.0, 0.2273], ["Ga", 0.6667, 0.3333, 0.2273], ["Ga", 0.8333, 0.6667, 0.2273], ["Ga", 0.8333, 0.1667, 0.2273], ["N", 0.1667, 0.6667, 0.2413], ["N", 0.3333, 1.0, 0.2413], ["N", 0.1667, 0.1667, 0.2413], ["N", 0.3333, 0.5, 0.2413], ["N", 0.5, 0.8333, 0.2413], ["N", 0.5, 0.3333, 0.2413], ["N", 0.6667, 0.6667, 0.2413], ["N", 0.8333, 1.0, 0.2413], ["N", 0.6667, 0.1667, 0.2413], ["N", 0.8333, 0.5, 0.2413], ["N", 0.0, 0.8333, 0.2413], ["N", 1.0, 0.3333, 0.2413], ["H", 0.3333, 1.0, 0.2636], ["H", 0.1667, 0.1667, 0.2636], ["H", 0.3333, 0.5, 0.2636], ["H", 0.5, 0.8333, 0.2636], ["H", 0.6667, 0.6667, 0.2636], ["H", 0.6667, 0.1667, 0.2636], ["H", 0.8333, 0.5, 0.2636], ["H", 0.0, 0.8333, 0.2636], ["H", 1.0, 0.3333, 0.2636], ["O", 0.5299, 0.3539, 0.7619], ["Si", 0.6802, 0.2564, 0.8879], ["O", 0.5822, 0.8337, 0.7103], ["O", 0.9737, 0.695, 0.9065], ["O", 0.62, 0.3594, 0.8954], ["O", 0.0784, 0.3282, 0.7561], ["Dy", 0.4107, 0.6253, 0.8057], ["O", 0.0897, 0.0697, 0.7735], ["O", 0.945, 0.5684, 0.8247], ["O", 0.5195, 0.6698, 0.7615], ["O", 0.4738, 0.504, 0.9611], ["O", 0.6755, 0.2092, 0.8544], ["Dy", 0.8271, 0.8027, 0.9367], ["O", 0.0358, 0.0309, 0.6522], ["O", 0.8697, 0.9448, 0.7035], ["Dy", 0.4227, 0.7939, 0.7407], ["Dy", 0.6567, 0.2492, 0.7399], ["O", 0.8015, 0.9769, 0.7596], ["Dy", 0.0106, 0.3473, 0.9298], ["Dy", 0.9957, 0.1161, 0.7359], ["O", 0.5456, 0.2685, 0.7032], ["O", 0.3094, 0.1497, 0.6556], ["O", 0.403, 0.5427, 0.8868], ["Dy", 0.801, 0.4981, 0.9293], ["O", 0.9824, 0.9825, 0.9611], ["Dy", 0.4833, 0.6501, 0.6781], ["O", 0.1841, 0.3087, 0.6544], ["Si", 0.5349, 0.3077, 0.7955], ["Dy", 0.6654, 0.4807, 0.6819], ["O", 0.6541, 0.6144, 0.9149], ["O", 0.3881, 0.1979, 0.8111], ["O", 0.8215, 0.7014, 0.8621], ["O", 0.6543, 0.4289, 0.8151], ["Dy", 0.137, 0.2685, 0.8075], ["O", 0.6604, 0.8283, 0.6526], ["Dy", 0.2784, 0.0838, 0.8561], ["O", 0.9901, 0.5105, 0.9555], ["O", 0.3249, 0.8671, 0.9021], ["Dy", 0.1616, 0.7257, 0.8287], ["O", 0.6976, 0.9313, 0.8523], ["O", 0.7151, 0.3353, 0.6532], ["O", 0.168, 0.1488, 0.7023], ["Dy", 0.045, 0.7101, 0.7467], ["O", 0.4849, 0.0325, 0.7381], ["Dy", 0.4753, 0.3627, 0.9289], ["O", 0.1485, 0.8116, 0.6587], ["Dy", 0.3821, 0.0327, 0.9343], ["O", 0.3208, 0.5924, 0.7137], ["Si", 0.2718, 0.5444, 0.87], ["Si", 0.8386, 0.3104, 0.6671], ["Dy", 0.4982, 0.9305, 0.8697], ["O", 0.1582, 0.3116, 0.9557], ["O", 0.1462, 0.5931, 0.777], ["O", 0.8747, 0.3818, 0.7692], ["Dy", 0.815, 0.3359, 0.8175], ["O", 0.842, 0.6585, 0.9626], ["O", 0.5934, 0.8409, 0.9036], ["Dy", 0.7161, 0.9987, 0.6815], ["O", 0.1635, 0.5303, 0.8959], ["O", 0.3604, 0.9512, 0.8358], ["Dy", 0.6946, 0.029, 0.9353], ["O", 0.6315, 0.3438, 0.9573], ["O", 0.8492, 0.1956, 0.9605], ["O", 0.5248, 0.0036, 0.9615], ["O", 0.4725, 0.8551, 0.7908], ["O", 0.6163, 0.6907, 0.822], ["Dy", 0.7229, 0.9413, 0.8041], ["Dy", 0.4737, 0.6633, 0.9344], ["O", 0.8997, 0.1797, 0.8192], ["Si", 0.0367, 0.4504, 0.7572], ["O", 0.8234, 0.6568, 0.6532], ["O", 0.8425, 0.181, 0.6504], ["O", 0.9624, 0.156, 0.9061], ["O", 0.8858, 0.6885, 0.7147], ["O", 0.5814, 0.5725, 0.7117], ["Dy", 0.9245, 0.0712, 0.8623], ["O", 0.1318, 0.1439, 0.8443], ["Dy", 0.1661, 0.7002, 0.929], ["O", 0.1013, 0.8465, 0.8578], ["Dy", 0.1657, 0.631, 0.6861], ["O", 0.9829, 0.4583, 0.658], ["O", 0.3107, 0.1559, 0.9018], ["Dy", 0.6249, 0.7053, 0.8719], ["O", 0.9001, 0.7756, 0.7708], ["Si", 0.1759, 0.1682, 0.667], ["O", 0.6067, 0.2028, 0.79], ["O", 0.1961, 0.8678, 0.958], ["Dy", 0.7976, 0.6507, 0.8162], ["Dy", 0.4034, 0.462, 0.7428], ["O", 0.3297, 0.4228, 0.7873], ["O", 0.3166, 0.6532, 0.6532], ["Dy", 0.9681, 0.8304, 0.6778], ["Dy", 0.1262, 0.1259, 0.931], ["O", 0.2295, 0.8146, 0.7189], ["O", 0.9616, 0.9198, 0.8949], ["O", 0.2092, 0.4462, 0.8409], ["O", 0.8022, 0.2488, 0.7004], ["Si", 0.9685, 0.7882, 0.8797], ["O", 0.5177, 0.4955, 0.6536], ["O", 0.8333, 0.3352, 0.9034], ["O", 0.6652, 0.8333, 0.9597], ["O", 0.5841, 0.1038, 0.9045], ["Dy", 0.399, 0.0084, 0.7899], ["Dy", 0.3951, 0.0541, 0.6915], ["O", 0.0322, 0.5212, 0.726], ["O", 0.3445, 0.6993, 0.852], ["O", 0.5154, 0.0097, 0.6596], ["O", 0.3268, 0.178, 0.9588], ["Si", 0.0168, 0.9177, 0.7893], ["Dy", 0.733, 0.7725, 0.7351], ["O", 0.3085, 0.6658, 0.9585], ["O", 0.1419, 0.8722, 0.7922], ["O", 0.9158, 0.9075, 0.8163]]}, "definitions": "The barrier for holes is the channel's valence edge less the insulator's, and that for electrons is the insulator's conduction edge less the channel's. By our own rule, the glass's valence edge passes over one filled level for every 20 anions, which in oxides usually puts it 0.2 to 0.7 eV under the highest, and with nitrogen can put it further. Its conduction edge passes over up to as many empty levels that are spread over fewer than ten atoms.", "run_times": ["r²SCAN and HSE06 on the channel's crystal in our DFT code (4 atoms): 11 s on 16 vCPUs (Intel Xeon).", "melt, quench and vibrations of the glass with PET-MAD, 6 runs (104 atoms): 2,718 to 3,386 s each on 4 vCPUs (AMD EPYC).", "r²SCAN relaxation of the glass in our DFT code, 6 runs (104 atoms): 102 to 587 s each on 16 vCPUs (AMD EPYC, Intel Xeon).", "levels of the glass in our DFT code, once with HSE06 and twice with dielectric-dependent PBE0, 6 runs (104 atoms): 257 to 673 s each on 16 vCPUs (AMD EPYC, Intel Xeon).", "melt and quench of the insulator on the channel with PET-MAD, 10 runs (281 atoms): 924 to 1,622 s each on 16 vCPUs (AMD EPYC, Intel Xeon).", "r²SCAN relaxation of the stack in our DFT code, 10 runs (371 atoms): 361 to 943 s each on 16 vCPUs (AMD EPYC, Intel Xeon)."]}